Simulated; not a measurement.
{"formula": "Rb2(SH)I", "space_group": "P2_1/m", "property": "relaxed structure and formation energy", "method": {"name": "r²SCAN+rVV10", "program": "dft"}, "notes": ["A learned potential took the relaxation's first steps, and DFT finished it. No distortion of lower symmetry was looked for, except any that an order of spins or orbitals brings, so the crystal may be unstable against one.", "The values with spin–orbit coupling rest on a further run, with no atom moved. All the others leave it out.", "The hull is built from a list of measured and predicted phases of these elements, in the same method. Most of those were relaxed by a learned potential and then loosely by DFT, which in a few left the potential's cell as it was.", "The formation energy leaves out zero-point energy, which matters with so much hydrogen.", "A label such as Rb1 counts that element's sites, in the structure's order.", "Our list of phases has no other structure of this formula, so none was compared.", "The gap in r²SCAN+rVV10 is typically 20 to 30% too narrow, by our tests."], "values": {"formation_energy_eV_per_atom": -1.228, "energy_above_hull_meV_per_atom": 13, "cohesive_energy_eV_per_atom": 2.93, "band_gap_eV": 3.91, "gap_is_direct": true, "least_direct_gap_eV": 3.91, "density_g_per_cm3": 3.18, "volume_Å3_per_atom": 34.56, "magnetic_order": "none", "formation_energy_with_spin_orbit_eV_per_atom": -1.223, "band_gap_with_spin_orbit_eV": 3.84, "least_direct_gap_with_spin_orbit_eV": 3.84, "dimensions_of_bonding": 3, "is_polar": false, "nearest_neighbours_Å": {"H–S": 1.35, "Rb–S": 3.37, "Rb–I": 3.55}, "neighbours": {"Rb1": "2 S at 3.41 Å and 4 I (1 at 3.55, 1 at 3.56 and 2 at 3.67 Å) [RbS₂I₄ octahedron, angles 83 to 99°]", "Rb2": "4 S (2 at 3.37, 1 at 3.50 and 1 at 3.63 Å) and 2 I at 3.67 Å [RbS₄I₂ octahedron, angles 79 to 103°]", "H": "1 S at 1.35 Å, facing 2 I at 3.66 Å (S–H···I 129°, beyond van der Waals contact)", "S": "1 H at 1.35 Å and 6 Rb at 3.37 to 3.63 Å", "I": "6 Rb (1 at 3.55, 1 at 3.56 and 4 at 3.67 Å)"}, "lowest_mixture_of_other_formulas": [{"formula": "RbSH", "space_group": "I4/m", "share_of_atoms": 0.6, "formation_energy_eV_per_atom": -0.928, "structure_is_by_analogy": true}, {"formula": "RbI", "space_group": "Fm-3m", "share_of_atoms": 0.4, "formation_energy_eV_per_atom": -1.71, "structure_is_from": "the Materials Project"}], "energy_above_that_mixture_meV_per_atom": 13}, "structure": {"cell": {"a": 7.11, "b": 5.168, "c": 9.529, "beta": 99.32}, "sites": [["Rb", "2e", 0.2141, 0.25, 0.3559], ["Rb", "2e", 0.2659, 0.25, 0.9039], ["H", "2e", 0.6348, 0.25, 0.7575], ["S", "2e", 0.7684, 0.25, 0.8751], ["I", "2e", 0.7171, 0.25, 0.3675]], "relaxed_in": "r²SCAN+rVV10", "before_relaxation": {"source": "a calculated one from the Alexandria database", "space_group": "P2_1/m", "cell": {"a": 7.308, "b": 5.205, "c": 9.961, "beta": 97.52}, "sites": [["Rb", "2e", 0.2205, 0.25, 0.358], ["Rb", "2e", 0.2584, 0.25, 0.9019], ["H", "2e", 0.633, 0.25, 0.7695], ["S", "2e", 0.7664, 0.25, 0.8772], ["I", "2e", 0.7238, 0.25, 0.3674]]}}, "notes_on_the_results": {"notes": ["The formation energy is relative to bcc Rb, H₂ molecules, orthorhombic S₈ and solid I₂.", "No moments survive from a start with parallel spins.", "The band gap is direct, at Γ."], "on_the_method": {"known_error": "On compounds with a large volume per atom in our tests, it missed measured formation enthalpies by 0.06 eV per atom and volumes by 1.7% on average. Its competing phases and elements may have used any of our builds. Put on one zero, their energies agreed within 0.13 meV per atom in nine of ten, but about one magnetic run in fifty ended in another state."}}, "run_times": {"relaxation_and_ground_state": ["The learned potential PET-MAD, first guess at the structure, which DFT may not use (10 atoms): 13 s on 4 vCPUs (AMD EPYC).", "r²SCAN+rVV10 single point, 2 runs (10 atoms): 8 s (18 k-points) and 16 s (32 k-points, spin-polarised) on 4 vCPUs (Intel Xeon).", "r²SCAN+rVV10 single point (10 atoms, 120 k-points): 12 s on 16 vCPUs (Intel Xeon).", "r²SCAN+rVV10 relaxation (10 atoms, 32 k-points, 7 steps): 13 s on 16 vCPUs (Intel Xeon).", "r²SCAN+rVV10 single point with band energies (10 atoms, 36 k-points, bands at 84 k-points): 8 s on 16 vCPUs (AMD EPYC).", "r²SCAN+rVV10 single point with band energies (10 atoms, 36 k-points, bands at 5 k-points): 12 s on 4 vCPUs (Intel Xeon).", "r²SCAN+rVV10+SOC single point with band energies (10 atoms, 18 k-points, bands at 12 k-points): 17 s on 16 vCPUs (Intel Xeon).", "Together these used 17 vCPU-minutes."]}}